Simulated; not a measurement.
{"formula": "KZnAs", "space_group": "P6_3/mmc", "property": "surface energy and band edges", "of": {"face": "(1 1 -2 4)", "termination": "KZnAs, with KZnAs at 1.61 Å beneath it as cut"}, "method": {"name": "r²SCAN+rVV10 on a slab, with HSE06 for the band edges that are marked so", "program": "dft", "known_error": "In our tests on ten faces, ionisation energies were on average 0.4 eV off in HSE06 and 0.8 in r²SCAN, and up to 1.1 and 1.7 too low (MgO), and seven faces' affinities 0.3 and 0.4 eV off on average, and up to 0.9 and 1.2; the surface energy is untested."}, "notes": ["The cut breaks 12.6 K–As (3.50 Å) and 4.2 Zn–As (2.42 Å) bonds per nm², besides 12.6 K–Zn (3.50 Å) and 8.4 K–K (4.20 Å) contacts, for the two new faces together.", "The slab is bare and stoichiometric. A learned potential (PET-OMat) chose its cut and starting positions, from which r²SCAN+rVV10 relaxed it, with its middle held. A reconstruction may have been missed."], "caution": "The crystal's structure or ground state is in some doubt; see the notes after the results.", "structure": {"cell": {"a": 4.196, "c": 10.109}, "sites": [["K", "2a", 0, 0, 0], ["Zn", "2c", "1/3", "2/3", 0.25], ["As", "2d", "1/3", "2/3", 0.75]], "relaxed_in": "r²SCAN+rVV10", "starting_structure": "a measured one from the Crystallography Open Database", "slab": {"atoms": 66, "thickness_A": 17.8, "surface_cell": {"a": 7.27, "b": 13.14, "gamma": 90.0}}}, "values": {"surface_energy_J_per_m2": 0.59, "ionisation_energy_eV": 3.56, "electron_affinity_eV": 2.68, "ionisation_energy_hse06_eV": 3.76, "electron_affinity_hse06_eV": 2.52, "gap_at_face_eV": 0.88, "tensile_surface_stress_averaged_over_directions_N_per_m": 0.2, "outer_atoms_move_out_from_slab_middle_A": {"K": 0.35, "Zn": -0.49, "As": 0.19}}, "ground_state": {"method": "r²SCAN+rVV10", "program": "dft", "energy_above_hull_meV_per_atom": 0, "magnetic_order": "none"}, "notes_on_the_results": {"notes": ["The remaining notes are on the crystal's structure and ground state.", "At its size, the gap in r²SCAN+rVV10 is typically 20 to 40% too narrow, by our tests, and can be under half the real one."]}, "run_times": {"this_property": ["The learned potential PET-OMat, first guess at the structure, which DFT may not use (6 atoms): 6 s on 4 vCPUs (AMD EPYC).", "The learned potential PET-OMat, screening and relaxations of candidate slabs, 3 runs (at most 128 atoms): from 48 s (1 face) to 6.4 min (13 faces) on 16 vCPUs (AMD EPYC), summing to 8.1 min.", "r²SCAN+rVV10 relaxation in a fixed cell, 7 runs (cell with vacuum): from 25 s (30 atoms, 12 k-points, 5 steps) to 3.4 min (66 atoms, 8 k-points, 5 steps) on 16 vCPUs, summing to 10 min.", "r²SCAN+rVV10 relaxation in a fixed cell (24 atoms, 24 k-points, cell with vacuum, 4 steps): 1.9 min on 4 vCPUs (Intel Xeon 6975P-C).", "r²SCAN+rVV10 single point, 4 runs: from 23 s (6 atoms, 252 k-points) to 2.8 min (42 atoms, 12 k-points, cell with vacuum) on 4 vCPUs, summing to 4.9 min.", "r²SCAN+rVV10 single point, 9 runs (cell with vacuum): from 9 s (24 atoms, 12 k-points) to 49 s (66 atoms, 12 k-points) on 16 vCPUs, summing to 4.0 min.", "r²SCAN+rVV10 single point with band energies, 4 runs (cell with vacuum): from 38 s (48 atoms, 12 k-points, bands at 14 k-points) to 97 s (66 atoms, 12 k-points, bands at 14 k-points) on 16 vCPUs (AMD EPYC), summing to 4.2 min.", "r²SCAN+rVV10 single point with band energies (6 atoms, 147 k-points, bands at 1 k-point): 7 s on 4 vCPUs (AMD EPYC).", "HSE06 single point, 5 runs: from 11 s (6 atoms, 147 k-points) to 3.0 min (42 atoms, 6 k-points, cell with vacuum) on 16 vCPUs (AMD EPYC), summing to 7.2 min.", "r²SCAN+rVV10 single point, 2 runs: 12 s (12 atoms, 112 k-points) and 17 s (6 atoms, 204 k-points) on 4 vCPUs.", "Together these used 9.5 vCPU-hours.", "These runs were for 4 cuts of its faces together."]}}